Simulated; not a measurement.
{"formula": "NaFeO2", "space_group": "Pna2_1", "property": "relaxed structure and ground state", "method": {"name": "r²SCAN", "program": "dft", "in_general": "The crystal is relaxed with density functional theory in a plane-wave PAW code, using r²SCAN, a meta-GGA functional, with spin. DFT starts from a learned potential's guess (PET-MAD or PET-OMat) where that lies near the starting structure, and from the starting structure too where the guess goes far. A few collinear magnetic orders are tried wherever a moment survives, and the relaxation keeps the starting symmetry unless such an order lowers it. All this is at 0 K, for perfectly ordered crystals, without zero-point energy, spin–orbit coupling, a Hubbard U or long-range dispersion forces."}, "structure": {"cell": {"a": 5.669, "b": 7.066, "c": 5.37}, "sites": [["Na", "4a", 0.0775, 0.1224, 0], ["Fe", "4a", 0.0688, 0.627, 0.0132], ["O", "4a", 0.0441, 0.5882, 0.3545], ["O", "4a", 0.1141, 0.1619, 0.4318]], "relaxed_in": "r²SCAN", "starting_structure": "a measured one from the Crystallography Open Database", "before_relaxation": {"space_group": "Pna2_1", "cell": {"a": 5.672, "b": 7.136, "c": 5.377}, "sites": [["Na", "4a", 0.084, 0.151, 0], ["Fe", "4a", 0.062, 0.63, 0.011], ["O", "4a", 0.043, 0.584, 0.35], ["O", "4a", 0.12, 0.153, 0.438]]}}, "values": {"volume_Å3_per_atom": 13.44, "density_g_per_cm3": 3.42, "formation_energy_eV_per_atom": -1.796, "cohesive_energy_eV_per_atom": 4.65, "band_gap_eV": 2.65, "least_direct_gap_eV": 2.67, "magnetic_order": "antiferromagnetic", "net_spin_moment_μB_per_formula_unit": 0.0, "largest_atomic_spin_moment_μB": 3.53}, "measured": ["Measured at an unlisted temperature: a = 5.672 Å, b = 7.136 Å and c = 5.377 Å (Bertaut et al., Journal de physique, 1964; COD 1008191). The relaxed volume is 1.2% smaller. In the measured cell, the relaxed fractional coordinates put every atom within 0.21 Å of its measured place."], "notes_on_the_results": {"notes": ["Relaxed NaFeO₂: space group Pna2_1, 16 atoms in the primitive cell, 13.44 Å³ per atom, 3.42 g/cm³", "Neighbours: Na has 5 O (4 at 2.30 to 2.34 and 1 at 3.07 Å) [2 more O at 3.58 to 3.62 Å]. Fe has 4 O (2 at 1.86 and 2 at 1.87 Å) [FeO₄ tetrahedron]. O1 has 2 Fe at 1.86 Å (127° apart) and 2 Na at 2.30 Å. O2 has 2 Fe at 1.87 Å (126° apart) and 3 Na (1 at 2.31, 1 at 2.34 and 1 at 3.07 Å). The shortest Na–Fe distance is 3.26 Å, Na–Na 3.31 Å and Fe–Fe 3.32 Å.", "DFT ends in this structure both from the starting structure and from a learned potential's guess.", "Formation energy: −1.796 eV per atom, from bcc Na (space group Im-3m), ferromagnetic bcc Fe (space group Im-3m) and O₂ molecules.", "Cohesive energy: 4.65 eV per atom, from free atoms. The elements' own are Na 1.08, Fe 4.67, O 2.84. The calculated values leave out spin–orbit coupling, which lowers the cohesive energy of this crystal by 0.01 eV per atom, to 4.64. That estimate has only the changes in the elements' own cohesive energies.", "Magnetism: antiferromagnetic, with no net moment. Spins are opposed in all of the Fe–Fe pairs at 3.32 Å. The spins form alternating (010) layers, 1.8 Å apart. The moments within atomic spheres, whose radii are about 0.4 of each atom's shortest bond and so grow with it, are Fe ±3.53 μB.", "This is the lowest state found from 14 collinear starts. On the structure relaxed from parallel spins, rougher runs with fewer k-points give the states these energies in meV per Fe, by the share of Fe–Fe pairs that are opposed: this order (all at 3.32 Å, all at 3.36 Å and all at 6.12 Å), −379; all at 3.32 Å, half at 3.36 Å and half at 6.12 Å, −290; half at 3.32 Å, all at 3.36 Å and none at 6.12 Å, −289; half at 3.32 Å, all at 3.36 Å and all at 6.12 Å, −288; parallel, 0. With each relaxed and with the full k-points, this state lies 411 meV per Fe below parallel spins. The list leaves out further states, from −199 up.", "Band gap (r²SCAN): 2.65 eV, indirect, from the zone-boundary point k = (0, 0.5, 0.5) to the zone-boundary point k = (0.5, 0.5, 0.5). The least direct gap is 2.67 eV, at the zone-boundary point k = (0.5, 0.5, 0.5). Here k is in the reciprocal axes of the conventional cell."]}, "run_times": {"this_calculation": ["r²SCAN single point, 15 runs: from 6 s (16 atoms, 36 k-points, light settings) to 16 s (16 atoms, 48 k-points, spin-polarised) on 4 vCPUs (AMD EPYC), summing to 2.9 min.", "r²SCAN single point, 5 runs (spin-polarised): from 6 s (32 atoms, 18 k-points, light settings) to 47 s (32 atoms, 16 k-points, light settings) on 16 vCPUs, summing to 95 s.", "r²SCAN relaxation, 3 runs (16 atoms, spin-polarised): from 9 s (36 k-points, 5 steps) to 19 s (48 k-points, 6 steps) on 16 vCPUs (AMD EPYC), summing to 38 s.", "r²SCAN single point with band energies, 2 runs (16 atoms, 200 k-points, spin-polarised): 26 s (bands at 102 k-points) and 38 s (bands at 30 k-points) on 16 vCPUs (AMD EPYC).", "Together these used 64 vCPU-minutes."]}}